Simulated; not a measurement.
{"property": "capture of carriers at a defect's level", "host": "diamond", "formula": "C", "space_group": "Fd-3m", "defect": "Ge on a site of C next to an interstitial H", "symbol": "Ge_C–H_i", "level": "(+1/0)", "method": "Every value is calculated by DFT, and not measured, in our plane-wave PAW DFT code. Each is under its method's name: the screened hybrid HSE06; DD-r²SCAN, which is r²SCAN with a share of 1/ε∞ = 0.173 of unscreened exact exchange; the middle-range hybrid HISS; or plain r²SCAN, whose gap is too narrow. The cell has 216 sites, on r²SCAN's lattice, with a shifted 2×2×2 k-mesh and smooth cutoffs centred on 480 eV (HSE06 and HISS) and 510 eV (DD-r²SCAN and r²SCAN). Each charge's start came from a search of many sites, shapes and spins in r²SCAN and HSE06, on an earlier build. HSE06 relaxed those starts. To find two states that a downhill path joins, one charge's structure is then given the other charge and relaxed. Each method relaxed both states at those spins, and followed each along the line through the minima, with closed shells kept unpolarised. Lower electronic states were searched for at both minima's structures, and not at the other points. The points take a looser SCF tolerance than the default, which moved a test's energy by under 0.2 meV. Where the carrier leaves its orbital on the defect, the difference of the two curves is extended as a straight line. Levels have Kumagai and Oba's correction (Phys. Rev. B 89, 195205), and count from that method's own band edges. Cross-sections follow Alkauskas, Yan and Van de Walle (Phys. Rev. B 90, 075202), on each method's anharmonic curves. All take HSE06's electron–phonon coupling with the bands within 26 meV of the edge, uncorrected for the cell's charge, and a point charge's Sommerfeld factor at HSE06's harmonic mean mass. That analysis is by our own code. There is no spin–orbit coupling, dispersion term, vibrational entropy or narrowing of the gap by vibrations.", "lab_check": {"result": "This kind missed most of the marks that were set before it was compared with measurements. Only its levels passed. The figures are HSE06's, mostly for Si, Ge and GaN, and no gate oxide or silicon nitride was checked.", "levels": "Passed in HSE06 and DD-r²SCAN, and missed in the other two. 55 of 57 were found, and missed by 0.13 eV on average (10% of the gap), and by up to 0.67. DD-r²SCAN's missed by 0.13, HISS's by 0.18 and r²SCAN's by 0.28. Differences within a host missed by 0.14 eV, which is 90% of their mean size, though those over 0.2 eV had the right sign in 93% of pairs. The only three in oxides (Ga₂O₃ and ZnO) were all about 0.4 eV too shallow (34 to 71% of their depth). HSE06's gaps of GaN and AlN are 8% too narrow, and the other hybrids' 5 to 16% too wide. Oxides' gaps may be further off.", "relaxation_energies": "Missed. 20 were too large by 0.17 eV on average (53% of the measured mean), as an offset and not a factor, and the other hybrids' were larger still. In GaN about 0.07 eV of that comes from how the measured ones are defined. Changes within a host were good to 28%, and those over 0.1 eV had the right sign in 96% of pairs. Ten phonon energies were 37% too low, largely as they leave out the ions beyond the cell.", "light": "Missed. All 16 energies were too low, by 0.45 eV on average (17%; DD-r²SCAN's missed by 12% and HISS's by 11%) and by up to 1.3 in ZnO, though changes over 0.2 eV within a host all had the right sign. Ten widths in GaN were within 11% on average, but their order was unreliable.", "cross_sections": "Missed badly. 30 of 44 got a value. The 16 that release under three times their relaxation energy were off by a median factor of 10, and by up to 10⁵. The other 14 were off by a median factor of about 6,000, and by up to 10¹⁰ or more, nearly all too low, as were all 7 at attractive centres.", "barriers": "Missed. The cross-sections' own had a value for only 11, which missed by 0.02 eV on average, or as much as their size. Of the 16 classical barriers on the curves, 8 were under 0.1 eV, and the rest were 0.12 to 2.3 eV. So a high barrier or a small cross-section here doesn't show that the real capture is slow."}, "known_error": "A random sample, of 69 levels of 25 defects, was repeated in HSE06 in a cell about twice as large, at one k-point. In gaps over 2 eV the levels moved by 0.3% of the gap on average, the relaxation energies by 1.5% of their mean and the barriers by 5% of theirs. In narrower gaps those were 1.3%, 7% and 27%, the last mostly in a few cases. Cross-sections typically moved under twofold, but at worst by over 10⁵ (in Ge). By the later, fuller set of those repeats, about one in nine distances between the minima, and one in seven Huang–Rhys factors, moved by 10% or more. Searching 26 crossings in all coordinates changed their barriers by about 20% of their mean, and lowered 5 by over 0.1 eV. In a small cell, VASP's HSE06 repeated 172 sums of the two relaxation energies to 0.3% of their mean in the wider gaps, and to 0.5% in the narrower. In one more it ended in another electronic state, and was 55% higher. A barrier that rests on an extended curve is rough. Searching 61 defects again, with three times the random moves, found a lower state at 7 of their 183 stable charges (4%).", "definitions": "Q is the mass-weighted distance along the straight line from the higher charge's minimum (x = 0) to the lower's (x = 1). A charge's relaxation energy is its energy at the other's structure above its own minimum. Its phonon energy is from the cell's curvature along Q about that minimum, and its Huang–Rhys factor counts the phonons in its relaxation. A barrier on the curves is the least classical energy at which the two states meet, with the carrier at its band's edge. Tunnelling or a crossing off the line can make a real activation energy far lower, and a repulsive centre's field adds to it. Marcus's is (released − λ)²/4λ, for the mean relaxation energy λ, where the two are within twofold. A capture is inverted if it releases more than the final charge's relaxation energy. Light's energies are vertical ones, between the level and that band's edge. They're given where they lie in the gap and both charges keep the carrier on the defect, and don't show that it glows. A width is at half height, for a Gaussian. It takes one vibration along the line for all those in the cell, and so is narrower than they would give wherever soft and stiff ones both take part. A cross-section is for direct capture by many phonons alone, into one final structure, and is the coefficient over √(3kT/m), with the density-of-states mass. It leaves out capture through excited or hydrogen-like states, other vibrations, Auger capture and light, so a real one can be far larger. The carrier is taken to be in its band, though many oxides trap holes by themselves. A host's atom between the sites, with an empty site beside it, has sometimes just swung aside by about 1 Å, with its bonds whole. A small v is a vacancy.", "notes_with_values_in_HSE06_unless_they_name_another_method": ["Some of these results are doubtful; see the notes after them."], "band_gap_eV": {"HSE06": 5.3, "DD-r²SCAN": 5.59, "HISS": 6.02, "r²SCAN": 4.36}, "level_above_valence_band_eV": {"HSE06": 1.43, "DD-r²SCAN": 1.45, "HISS": 1.68, "r²SCAN": 0.9}, "distance_between_the_minima_u½Å": {"HSE06": 0.8, "DD-r²SCAN": 0.71, "HISS": 0.8, "r²SCAN": 0.62}, "longest_move_of_an_atom_Å": {"HSE06": 0.39, "DD-r²SCAN": 0.34, "HISS": 0.38, "r²SCAN": 0.29}, "states": [{"charge": 1, "net_spin_μB": 0, "structure_in_HSE06": "One Ge lies on a 4-fold site of C, with 4 C at 1.77 to 1.79 Å. One H lies between the sites, with 2 C at 1.13 to 1.16 Å. Those two atoms are 2.37 Å apart. Of the host's other atoms, these have drawn apart: C–C from 1.54 to 2.10 Å.", "relaxation_energy_eV": {"HSE06": 0.19, "DD-r²SCAN": 0.17, "HISS": 0.21, "r²SCAN": 0.14}, "phonon_energy_meV": {"HSE06": 64, "DD-r²SCAN": 63, "HISS": 64, "r²SCAN": 61}, "Huang_Rhys_factor": {"HSE06": 3.0, "DD-r²SCAN": 2.8, "HISS": 3.2, "r²SCAN": 2.3}}, {"charge": 0, "net_spin_μB": 1, "structure_in_HSE06": "One Ge lies on a 4-fold site of C, with 4 C at 1.77 to 1.78 Å. One H lies between the sites, with 2 C at 1.13 to 1.15 Å. Those two atoms are 2.57 Å apart. Of the host's other atoms, these have drawn apart: C–C from 1.54 to 2.28 Å.", "relaxation_energy_eV": {"HSE06": 0.63, "DD-r²SCAN": 0.52, "HISS": 0.68, "r²SCAN": 0.38}, "phonon_energy_meV": {"HSE06": 101, "DD-r²SCAN": 101, "HISS": 104, "r²SCAN": 98}, "Huang_Rhys_factor": {"HSE06": 6.3, "DD-r²SCAN": 5.2, "HISS": 6.6, "r²SCAN": 3.8}}], "electron_capture": {"reaction": "Ge_C–H_i(+1) + e⁻ → Ge_C–H_i(0)", "centre": "attractive", "energy_released_eV": {"HSE06": 3.87, "DD-r²SCAN": 4.14, "HISS": 4.34, "r²SCAN": 3.46}, "barrier_rests_on_an_extended_curve_in": "HSE06, DD-r²SCAN, HISS and r²SCAN", "emitted_light_eV": {"HSE06": 3.23, "DD-r²SCAN": 3.62, "HISS": 3.66, "r²SCAN": 3.08}, "its_width_at_0_K_eV": {"HSE06": 0.66, "DD-r²SCAN": 0.61, "HISS": 0.7, "r²SCAN": 0.51}, "absorbed_light_that_frees_the_carrier_eV": {"HSE06": 4.06, "DD-r²SCAN": 4.31, "HISS": 4.54, "r²SCAN": 3.6}, "doubts_on_the_cross_section": "In HSE06 the capture releases over three times its relaxation energy, where one vibration gives far too little, and other routes usually take over. An attractive centre often captures much faster through its hydrogen-like states.", "direct_multiphonon_cross_section_at_300_K_cm²": {"HSE06": "under 1e-24", "DD-r²SCAN": "under 1e-24", "HISS": "under 1e-24", "r²SCAN": "under 1e-24"}, "in_HSE06": {"coupling_eV_per_u½Å": 0.017, "coupling_taken_at": "Ge_C–H_i(0)", "Sommerfeld_factor_at_300_K": 17.0}}, "hole_capture": {"reaction": "Ge_C–H_i(0) + h⁺ → Ge_C–H_i(+1)", "centre": "neutral", "energy_released_eV": {"HSE06": 1.43, "DD-r²SCAN": 1.45, "HISS": 1.68, "r²SCAN": 0.9}, "barrier_on_the_curves_eV": {"HSE06": "not found, as the level stops moving", "DD-r²SCAN": "not found, as the level stops moving", "HISS": "not found, as the level stops moving", "r²SCAN": "not found, as the level stops moving"}, "emitted_light_eV": {"HSE06": 1.24, "DD-r²SCAN": 1.28, "HISS": 1.48, "r²SCAN": 0.76}, "its_width_at_0_K_eV": {"HSE06": 0.18, "DD-r²SCAN": 0.18, "HISS": 0.19, "r²SCAN": 0.17}, "absorbed_light_that_frees_the_carrier_eV": {"HSE06": 2.06, "DD-r²SCAN": 1.97, "HISS": 2.36, "r²SCAN": 1.28}, "no_cross_section": "The curves give none."}, "agreement_between_methods": {"the_level_lies": {"in the gap's lower half": "HSE06, DD-r²SCAN, HISS and r²SCAN"}, "the_electron's_capture_is": {"inverted": "HSE06, DD-r²SCAN, HISS and r²SCAN"}, "the_hole's_capture_is": {"inverted": "HSE06, DD-r²SCAN, HISS and r²SCAN"}, "range_of_λ_among_the_hybrids_as_percent_of_its_mean": 24}, "atoms_in_HSE06": {"orbital_that_takes_the_carrier": "By Löwdin's projections at x = 0.5 and one k-point, which can make like atoms differ, it has 39% on C2 (mostly p) and 35% on C1 (mostly p), and 3% on the half of the atoms that is furthest from the defect.", "bonds_and_near_distances_that_change_most_Å_from_+1_to_0": ["C1–C2 2.10 → 2.28", "C1–C7 1.531 → 1.486", "C11–C15 1.560 → 1.525", "C8–C2 1.535 → 1.501", "C14–C10 1.543 → 1.519", "C9–C13 1.539 → 1.521", "C6–C12 1.498 → 1.482"], "columns": "atom | place at x = 0, in Å from the defect's middle | move to x = 1, in Å | moments at x = 0 and 1, in μB", "nearest_atoms": ["H1 | 0.34 0.62 0.95 | -0.23 0.07 0.31 | 0.00 0.05", "Ge1 | -0.34 -0.62 -0.95 | 0.00 0.02 0.03 | 0.00 0.01", "C1 | 0.70 0.12 1.89 | 0.06 -0.06 0.03 | 0.00 0.28", "C2 | -0.52 1.37 0.73 | -0.05 0.06 -0.06 | 0.00 0.31", "C3 | -1.36 -1.64 -1.97 | 0.01 0.01 0.01 | 0.00 0.00", "C4 | 0.68 0.41 -1.97 | 0.00 0.00 0.00 | 0.00 0.00", "C5 | 0.69 -1.64 0.09 | 0.01 0.00 0.00 | 0.00 0.00", "C6 | -1.40 0.42 0.03 | -0.02 0.02 -0.02 | 0.00 0.02", "C7 | 1.54 -0.70 0.90 | 0.00 -0.01 0.01 | 0.00 0.02", "C8 | 0.53 2.12 -0.10 | -0.02 0.00 0.00 | 0.00 0.01", "C9 | 1.48 1.15 2.65 | 0.02 -0.03 0.01 | 0.00 0.01", "C10 | -0.33 -0.65 2.65 | 0.03 -0.03 0.02 | 0.00 0.02", "C11 | -1.25 2.10 1.76 | -0.03 0.03 -0.04 | 0.00 0.02", "C12 | -2.19 1.22 -0.97 | -0.02 0.00 -0.01 | 0.00 0.02", "C13 | 2.37 0.26 3.53 | 0.01 0.00 0.01 | 0.00 0.01", "C14 | 0.57 -1.54 3.53 | 0.00 -0.02 0.02 | 0.00 0.01", "C15 | -2.15 2.98 0.82 | -0.02 0.02 0.01 | 0.00 0.02"]}, "curves_in_HSE06": {"columns": "x | Q in u½Å | the cell's energy in eV above its own minimum, of Ge_C–H_i(+1) | of Ge_C–H_i(0). Brackets mark a point that the curve leaves out, as one charge's electrons are changing their state there or before it, and a dash one that wasn't obtained.", "points": ["-2.52 | -2.01 | 1.948 | –", "-1.75 | -1.39 | 1.288 | (2.970)", "-1.15 | -0.91 | 0.600 | 2.990", "-0.77 | -0.62 | 0.259 | 2.019", "0.00 | 0.00 | 0.000 | 0.634", "0.25 | 0.20 | 0.016 | 0.366", "0.50 | 0.40 | 0.054 | 0.170", "0.75 | 0.60 | 0.110 | 0.045", "1.00 | 0.80 | 0.194 | 0.000", "1.45 | 1.15 | 0.488 | 0.174", "1.82 | 1.45 | 0.963 | 0.622", "2.20 | 1.75 | 1.730 | 1.400", "2.62 | 2.08 | 2.877 | 2.573"]}, "host_crystal": {"primitive_cell_Å": ["0.0000 1.7799 -1.7799", "-1.7799 -1.7799 0.0000", "0.0000 1.7799 1.7799"], "supercell_matrix": [[-3, 0, 3], [-3, 0, -3], [-3, -6, -3]], "nearest_image_Å": 10.7, "means_over_directions_in_r²SCAN": {"optical_permittivity": 5.78, "static_permittivity": 5.78}, "masses_of_one_band_and_valley_in_HSE06": {"electron": {"density_of_states": 0.48, "harmonic_mean": 0.37}, "hole": {"density_of_states": 0.61, "harmonic_mean": 0.33}}}, "notes_on_the_results": {"notes_with_values_in_HSE06_unless_they_name_another_method": ["In Ge_C–H_i(0) the parts have moved apart.", "When the search's Ge_C–H_i(0), which is 0.75 eV above the lowest, was given a hole, it relaxed to a state 0.10 eV above the lowest Ge_C–H_i(+1).", "In HSE06, DD-r²SCAN, HISS and r²SCAN the level stops moving along the line before it reaches the valence band. An excited state, which an extended curve may follow, or other motions could still take it there, so this doesn't show that holes are captured slowly."]}, "run_times": ["HSE06 relaxation and search for lower electronic states in our DFT code, 4 runs (217 atoms): 27 to 41 s each on one H100.", "HSE06 in our DFT code: both charges' relaxations, the points of both curves, and the searches for lower electronic states (217 atoms): 205 s on one H100.", "HSE06 relaxation of the perfect supercell, and band edges in the primitive cell, in our DFT code (216 atoms): 11 s on one H200.", "HSE06 electron–phonon couplings with the band edges in our DFT code (217 atoms): 147 s on one H100.", "DD-r²SCAN in our DFT code: both charges' relaxations, the points of both curves, and the searches for lower electronic states (217 atoms): 276 s on one H100.", "DD-r²SCAN relaxation of the perfect supercell, and band edges in the primitive cell, in our DFT code (216 atoms): 16 s on one H200.", "HISS in our DFT code: both charges' relaxations, the points of both curves, and the searches for lower electronic states (217 atoms): 250 s on one H100.", "HISS relaxation of the perfect supercell, and band edges in the primitive cell, in our DFT code (216 atoms): 32 s on one H200.", "r²SCAN in our DFT code: both charges' relaxations, the points of both curves, and the searches for lower electronic states (217 atoms): 1,149 s on 32 vCPUs (AMD EPYC 9755).", "r²SCAN relaxation of the perfect supercell, and band edges in the primitive cell, in our DFT code (216 atoms): 22 s on 32 vCPUs (AMD EPYC)."]}